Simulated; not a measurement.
{"formula": "Ag2Nb4O11", "space_group": "R-3c", "property": "infrared spectrum", "method": {"name": "r²SCAN, from the harmonic vibrations at Γ and the Born charges", "program": "dft", "known_error": "In our tests of r²SCAN on 200 measured infrared and Raman lines of 41 crystals, half of the frequencies were within 1.6% and nine in ten within 7%, soft ones worst, but no intensity was compared with a measurement."}, "notes": ["By symmetry, the optical modes are 7A1g + 16Eg, seen in Raman spectra alone; 9A2u + 17Eu, seen in infrared spectra alone; and 8A1u + 9A2g, seen in neither.", "Only a few kinds of bond are examined in naming a mode's motion, so it may also stretch others.", "The lines are at their harmonic, transverse frequencies, and a negative one is imaginary. Stability away from Γ wasn't calculated. Intensities are areas, averaged over directions and for a mole of the formula as it's written. A relative one has the largest as 100, and is null where symmetry forbids the line. Brackets give the direction of the field that is absorbed. Only the main shares of the kinetic energy are given.", "The remaining notes are on the crystal's structure and ground state.", "A measured crystal that otherwise matches it is reported with a distortion to a lower symmetry, which the calculated one lacks.", "r²SCAN puts Cu's and Ag's filled d levels too high, so such a compound's gap is typically 0.8 to 1.5 eV too narrow, and can close."], "caution": "Some of these results are doubtful; see the notes after them.", "values": {"infrared_active_lines": 26, "strongest_line_cm-1": null, "as_calculated_for_the_unstable_structure": {"strongest_line_cm-1": null, "its_intensity_km_per_mol": null, "total_intensity_km_per_mol": 37159, "highest_polar_longitudinal_frequency_cm-1": 861, "lines": [{"frequency_cm-1": -126, "symmetry": "A2u (∥ c)", "relative_intensity": 100, "raman_active": false, "kinetic_energy": "O 57%, Nb 43%", "motion": "stretches Nb–O"}, {"frequency_cm-1": -80, "symmetry": "Eu (⊥ c)", "relative_intensity": 27, "raman_active": false, "kinetic_energy": "Nb 82%"}, {"frequency_cm-1": 50, "symmetry": "Eu (⊥ c)", "relative_intensity": 0, "raman_active": false, "kinetic_energy": "Ag 92%"}, {"frequency_cm-1": 55, "symmetry": "A2g", "relative_intensity": null, "raman_active": false, "kinetic_energy": "Ag 99%"}, {"frequency_cm-1": 56, "symmetry": "Eg", "relative_intensity": null, "raman_active": true, "kinetic_energy": "Ag 55%, Nb 32%"}, {"frequency_cm-1": 56, "symmetry": "A1g", "relative_intensity": null, "raman_active": true, "kinetic_energy": "Ag 99%"}, {"frequency_cm-1": 61, "symmetry": "A1u", "relative_intensity": null, "raman_active": false, "kinetic_energy": "Ag 98%"}, {"frequency_cm-1": 65, "symmetry": "Eu (⊥ c)", "relative_intensity": 0, "raman_active": false, "kinetic_energy": "Ag 69%, Nb 27%"}, {"frequency_cm-1": 65, "symmetry": "Eg", "relative_intensity": null, "raman_active": true, "kinetic_energy": "Ag 77%, Nb 19%"}, {"frequency_cm-1": 67, "symmetry": "A2u (∥ c)", "relative_intensity": 0, "raman_active": false, "kinetic_energy": "Ag 70%, Nb 20%"}, {"frequency_cm-1": 73, "symmetry": "Eg", "relative_intensity": null, "raman_active": true, "kinetic_energy": "Ag 64%, Nb 30%"}, {"frequency_cm-1": 142, "symmetry": "Eu (⊥ c)", "relative_intensity": 44, "raman_active": false, "kinetic_energy": "Nb 52%, O 46%"}, {"frequency_cm-1": 143, "symmetry": "A2g", "relative_intensity": null, "raman_active": false, "kinetic_energy": "O 94%"}, {"frequency_cm-1": 152, "symmetry": "Eg", "relative_intensity": null, "raman_active": true, "kinetic_energy": "O 52%, Nb 45%"}, {"frequency_cm-1": 157, "symmetry": "Eu (⊥ c)", "relative_intensity": 2, "raman_active": false, "kinetic_energy": "O 69%, Nb 29%"}, {"frequency_cm-1": 161, "symmetry": "A2g", "relative_intensity": null, "raman_active": false, "kinetic_energy": "Nb 54%, O 44%"}, {"frequency_cm-1": 171, "symmetry": "A1g", "relative_intensity": null, "raman_active": true, "kinetic_energy": "O 100%"}, {"frequency_cm-1": 173, "symmetry": "Eu (⊥ c)", "relative_intensity": 5, "raman_active": false, "kinetic_energy": "O 66%, Nb 32%"}, {"frequency_cm-1": 181, "symmetry": "A2u (∥ c)", "relative_intensity": 1, "raman_active": false, "kinetic_energy": "O 97%"}, {"frequency_cm-1": 190, "symmetry": "A1u", "relative_intensity": null, "raman_active": false, "kinetic_energy": "Nb 64%, O 35%"}, {"frequency_cm-1": 200, "symmetry": "Eg", "relative_intensity": null, "raman_active": true, "kinetic_energy": "O 68%, Nb 32%"}, {"frequency_cm-1": 205, "symmetry": "Eu (⊥ c)", "relative_intensity": 0, "raman_active": false, "kinetic_energy": "O 62%, Nb 38%"}, {"frequency_cm-1": 208, "symmetry": "A1g", "relative_intensity": null, "raman_active": true, "kinetic_energy": "Nb 85%"}, {"frequency_cm-1": 212, "symmetry": "Eg", "relative_intensity": null, "raman_active": true, "kinetic_energy": "O 82%, Nb 17%"}, {"frequency_cm-1": 224, "symmetry": "A1u", "relative_intensity": null, "raman_active": false, "kinetic_energy": "O 75%, Nb 25%"}, {"frequency_cm-1": 229, "symmetry": "Eu (⊥ c)", "relative_intensity": 11, "raman_active": false, "kinetic_energy": "O 80%, Nb 19%"}, {"frequency_cm-1": 247, "symmetry": "A1u", "relative_intensity": null, "raman_active": false, "kinetic_energy": "Nb 57%, O 43%"}, {"frequency_cm-1": 260, "symmetry": "Eg", "relative_intensity": null, "raman_active": true, "kinetic_energy": "O 68%, Nb 32%"}, {"frequency_cm-1": 286, "symmetry": "A1u", "relative_intensity": null, "raman_active": false, "kinetic_energy": "O 67%, Nb 32%"}, {"frequency_cm-1": 286, "symmetry": "A2g", "relative_intensity": null, "raman_active": false, "kinetic_energy": "O 55%, Nb 45%"}, {"frequency_cm-1": 287, "symmetry": "Eg", "relative_intensity": null, "raman_active": true, "kinetic_energy": "O 90%"}, {"frequency_cm-1": 297, "symmetry": "A2u (∥ c)", "relative_intensity": 2, "raman_active": false, "kinetic_energy": "Nb 51%, O 49%"}, {"frequency_cm-1": 303, "symmetry": "Eu (⊥ c)", "relative_intensity": 22, "raman_active": false, "kinetic_energy": "O 88%"}, {"frequency_cm-1": 309, "symmetry": "A1g", "relative_intensity": null, "raman_active": true, "kinetic_energy": "O 95%"}, {"frequency_cm-1": 312, "symmetry": "A2u (∥ c)", "relative_intensity": 24, "raman_active": false, "kinetic_energy": "O 61%, Nb 39%"}, {"frequency_cm-1": 338, "symmetry": "Eu (⊥ c)", "relative_intensity": 8, "raman_active": false, "kinetic_energy": "Nb 56%, O 44%"}, {"frequency_cm-1": 339, "symmetry": "Eg", "relative_intensity": null, "raman_active": true, "kinetic_energy": "Nb 60%, O 40%"}, {"frequency_cm-1": 340, "symmetry": "A2g", "relative_intensity": null, "raman_active": false, "kinetic_energy": "O 58%, Nb 42%"}, {"frequency_cm-1": 342, "symmetry": "Eu (⊥ c)", "relative_intensity": 0, "raman_active": false, "kinetic_energy": "O 74%, Nb 26%"}, {"frequency_cm-1": 352, "symmetry": "A2u (∥ c)", "relative_intensity": 6, "raman_active": false, "kinetic_energy": "O 86%"}, {"frequency_cm-1": 382, "symmetry": "Eg", "relative_intensity": null, "raman_active": true, "kinetic_energy": "O 88%"}, {"frequency_cm-1": 382, "symmetry": "A2u (∥ c)", "relative_intensity": 12, "raman_active": false, "kinetic_energy": "Nb 57%, O 43%"}, {"frequency_cm-1": 388, "symmetry": "Eg", "relative_intensity": null, "raman_active": true, "kinetic_energy": "O 94%"}, {"frequency_cm-1": 389, "symmetry": "Eu (⊥ c)", "relative_intensity": 24, "raman_active": false, "kinetic_energy": "Nb 52%, O 48%", "motion": "stretches Nb–O"}, {"frequency_cm-1": 394, "symmetry": "A2g", "relative_intensity": null, "raman_active": false, "kinetic_energy": "O 82%, Nb 18%"}, {"frequency_cm-1": 435, "symmetry": "A1u", "relative_intensity": null, "raman_active": false, "kinetic_energy": "O 96%"}, {"frequency_cm-1": 441, "symmetry": "Eu (⊥ c)", "relative_intensity": 26, "raman_active": false, "kinetic_energy": "O 97%", "motion": "stretches Nb–O"}, {"frequency_cm-1": 451, "symmetry": "Eg", "relative_intensity": null, "raman_active": true, "kinetic_energy": "O 98%", "motion": "stretches Nb–O"}, {"frequency_cm-1": 462, "symmetry": "A1g", "relative_intensity": null, "raman_active": true, "kinetic_energy": "O 90%"}, {"frequency_cm-1": 467, "symmetry": "A1u", "relative_intensity": null, "raman_active": false, "kinetic_energy": "O 91%"}, {"frequency_cm-1": 478, "symmetry": "Eu (⊥ c)", "relative_intensity": 23, "raman_active": false, "kinetic_energy": "O 88%", "motion": "stretches Nb–O"}, {"frequency_cm-1": 482, "symmetry": "A2u (∥ c)", "relative_intensity": 7, "raman_active": false, "kinetic_energy": "O 76%, Nb 23%", "motion": "stretches Nb–O"}, {"frequency_cm-1": 483, "symmetry": "Eg", "relative_intensity": null, "raman_active": true, "kinetic_energy": "O 100%", "motion": "stretches Nb–O"}, {"frequency_cm-1": 484, "symmetry": "A1g", "relative_intensity": null, "raman_active": true, "kinetic_energy": "O 100%"}, {"frequency_cm-1": 504, "symmetry": "A2g", "relative_intensity": null, "raman_active": false, "kinetic_energy": "O 76%, Nb 24%"}, {"frequency_cm-1": 571, "symmetry": "Eu (⊥ c)", "relative_intensity": 10, "raman_active": false, "kinetic_energy": "O 98%", "motion": "stretches Nb–O"}, {"frequency_cm-1": 571, "symmetry": "A2u (∥ c)", "relative_intensity": 0, "raman_active": false, "kinetic_energy": "O 99%", "motion": "stretches Nb–O"}, {"frequency_cm-1": 573, "symmetry": "A2g", "relative_intensity": null, "raman_active": false, "kinetic_energy": "O 99%", "motion": "stretches Nb–O"}, {"frequency_cm-1": 583, "symmetry": "Eg", "relative_intensity": null, "raman_active": true, "kinetic_energy": "O 99%", "motion": "stretches Nb–O"}, {"frequency_cm-1": 649, "symmetry": "Eu (⊥ c)", "relative_intensity": 4, "raman_active": false, "kinetic_energy": "O 98%", "motion": "stretches Nb–O"}, {"frequency_cm-1": 652, "symmetry": "Eg", "relative_intensity": null, "raman_active": true, "kinetic_energy": "O 98%", "motion": "stretches Nb–O"}, {"frequency_cm-1": 770, "symmetry": "A1u", "relative_intensity": null, "raman_active": false, "kinetic_energy": "O 94%", "motion": "stretches Nb–O"}, {"frequency_cm-1": 846, "symmetry": "A1g", "relative_intensity": null, "raman_active": true, "kinetic_energy": "O 100%", "motion": "stretches Nb–O"}, {"frequency_cm-1": 850, "symmetry": "Eg", "relative_intensity": null, "raman_active": true, "kinetic_energy": "O 100%", "motion": "stretches Nb–O"}, {"frequency_cm-1": 850, "symmetry": "Eu (⊥ c)", "relative_intensity": 3, "raman_active": false, "kinetic_energy": "O 99%", "motion": "stretches Nb–O"}, {"frequency_cm-1": 850, "symmetry": "A2g", "relative_intensity": null, "raman_active": false, "kinetic_energy": "O 91%", "motion": "stretches Nb–O"}]}}, "structure": {"cell": {"a": 6.218, "c": 36.953}, "sites": [["Ag", "12c", 0, 0, 0.1702], ["Nb", "6b", 0, 0, 0], ["Nb", "18e", 0.3628, 0, 0.25], ["O", "12c", 0, 0, 0.0933], ["O", "18e", 0.7533, 0, 0.25], ["O", "36f", 0.0354, 0.2773, 0.531]], "relaxed_in": "r²SCAN", "starting_structure": "a calculated one from the Materials Project"}, "ground_state": {"method": "r²SCAN", "program": "dft", "energy_above_hull_meV_per_atom": 8, "magnetic_order": "none"}, "notes_on_the_results": {"notes": ["The mode at 126i cm⁻¹ would give the strongest line if its frequency were real. No line or strength counts as a value, since the structure is unstable.", "The Born charges, as means over directions and each element's atoms, are 1.55 for Ag, 8.03 for Nb and −3.20 for O. A line's dipole needn't follow from the mean Born charges, since their principal values run from 7.01 to 10.87 for Nb and from −6.45 to −1.25 for O.", "An imaginary frequency means that in r²SCAN the crystal would distort along that vibration. Moving the atoms along the vibration at 126i cm⁻¹ would lower the space group to R3c."]}, "run_times": {"this_property": ["r²SCAN DFPT Γ-point phonons, permittivity and Born charges with their ground state (34 atoms, 49 k-points, further k-points of its own for the field's response): 2.4 min on 16 vCPUs (Intel Xeon)."]}}